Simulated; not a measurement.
{"formula": "SrAu5Al3", "space_group": "Cmcm", "property": "optical response and colour of a metal", "method": {"name": "r²SCAN", "program": "dft", "known_error": "In our tests on 21 metals, its reflectance near 633 nm missed the measured one by 4 percentage points in the median, but by 19 to 28 in copper, TiN and AuAl₂, and in an earlier test by 38 in VN."}, "notes": ["The spectrum is that of independent particles, without local fields or spin–orbit coupling. The free electrons' damping isn't calculated, but taken as 0.1 eV. The transitions between bands are smeared by 0.1 eV, and their lifetimes, which would smooth peaks and dips, are left out.", "A reflectance is a flat surface's at normal incidence, and the colour is that of its mirror reflection in daylight. They and ε are means over polarisations. The film is free-standing and has that mean ε, and the sunlight is AM1.5G. The sphere is far smaller than the wavelength, and a value for a range is a mean over photon energy.", "r²SCAN puts the filled d bands of Au too high, so any transitions from them begin too low, in a true metal by some tenths of an eV.", "The lowest plasmon is taken as the first energy at which ε₁ rises through zero with an ε₂ under 2, or under 5 if that zero is sharp."], "structure": {"cell": {"a": 4.069, "b": 13.308, "c": 13.446}, "sites": [["Sr", "4c", 0, 0.17, 0.25], ["Au", "4a", 0, 0, 0], ["Au", "8f", 0, 0.1991, 0.5852], ["Au", "8f", 0, 0.474, 0.1496], ["Al", "4c", 0, 0.8955, 0.25], ["Al", "8f", 0, 0.3748, 0.5265]], "relaxed_in": "r²SCAN", "starting_structure": "a calculated one from the Alexandria database"}, "values": {"unscreened_plasma_energy_of_free_electrons_eV": 4.31, "least_unscreened_plasma_energy_over_polarisations_eV": 3.77, "polarisation_of_plasmon_and_onset": "along a", "lowest_plasmon_eV": null, "interband_onset_eV": null, "reflectance_percent": {"450 nm": 57, "550 nm": 68, "633 nm": 69, "650 nm": 69}, "permittivity_at_633_nm": {"ε1": -13, "ε2": 20}, "interband_ε2": {"0.5 eV": 80, "0.75 eV": 54, "1 eV": 41, "1.25 eV": 35, "1.5 eV": 33, "2 eV": 19, "3 eV": 8.5, "5 eV": 5.0}, "plasmonic_quality_−ε1/ε2_at_633_nm": 0.67, "colour_CIELAB": {"L*": 85, "a*": -1, "b*": 9, "C*": 9}, "sunlight_absorbed_by_an_opaque_piece_percent": 33, "daylight_through_a_10_nm_film_percent": 27, "width_of_hyperbolic_range_eV": 0.0, "absorption_of_a_small_sphere_in_water_um2_per_um3": {"400 to 700 nm": 21, "700 to 1350 nm": 3.9}, "mean_interband_ε2_from_800_to_2500_nm": 46}, "ground_state": {"method": "r²SCAN", "program": "dft", "energy_above_hull_meV_per_atom": 47, "magnetic_order": "none"}, "notes_on_the_results": {"notes": ["The free electrons' plasma energy is 4.31 eV (5.1 along a, 3.9 along b and 3.8 along c). The plasmon is given for light polarised along a, where the crystal conducts best. That polarisation's ε₁ first rises through zero at 7.47 eV, but with an ε₂ of 2.6 that is too damped to count as a plasmon. With such a loss a zero counts only if its width is under a fifth of its energy, and this one's width is 4.46 eV. That polarisation has no plasmon up to 21 eV.", "For light polarised along a, the ε₂ of the transitions between bands is already over 1 at 0.3 eV, the lowest energy that is looked at, so no onset is given.", "At 633 nm, depending on the polarisation, it reflects 69% along a, 71% along b and 67% along c, a contrast of 4 points.", "The absorption of a small sphere of it in water has no strong, clear peak between 0.5 and 5 eV, but rises to 99 μm² per μm³ by 5 eV. The sphere's plasmon needs ε₁ near −3.5 and a small ε₂.", "From 7.48 eV to 7.89 eV, ε₁ is negative for one polarisation and positive for another, and that is the widest of several such stretches. But to count as hyperbolic it has to be larger in size than ε₂ in both, and no such range is 0.05 eV wide. Within that stretch it comes nearest at 7.60 eV, where ε is 0.11 + 2.7i along a, −0.21 + 2.7i along b and −0.10 + 2.5i along c."]}, "run_times": {"this_property": ["r²SCAN single point with independent-particle optics (18 atoms, 192 k-points, 231 bands, k·p interpolation between the k-points): 1.8 min on 16 vCPUs (Intel Xeon)."]}}